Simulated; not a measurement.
{"formula": "Hf3Sn", "space_group": "Pm-3m", "property": "optical response and colour of a metal", "method": {"name": "r²SCAN", "program": "dft", "known_error": "In our tests on 21 metals, its reflectance near 633 nm missed the measured one by 4 percentage points in the median, but by 19 to 28 in copper, TiN and AuAl₂, and in an earlier test by 38 in VN."}, "notes": ["The spectrum is that of independent particles, without local fields or spin–orbit coupling. The free electrons' damping isn't calculated, but taken as 0.1 eV. The transitions between bands are smeared by 0.1 eV, and their lifetimes, which would smooth peaks and dips, are left out.", "A reflectance is a flat surface's at normal incidence, and the colour is that of its mirror reflection in daylight. They and ε are means over polarisations. The film is free-standing and has that mean ε, and the sunlight is AM1.5G. The sphere is far smaller than the wavelength, and a value for a range is a mean over photon energy. The dip is the lowest clear local minimum from 390 to 750 nm, and its place is only rough.", "The lowest plasmon is taken as the first energy at which ε₁ rises through zero with an ε₂ under 2, or under 5 if that zero is sharp. The strongest peak of energy loss can lie far higher. Over 8 eV ε₁ often grazes zero, so the plasmon can be many eV wide, and another zero could have counted. Its energy hasn't been tested against measurement."], "structure": {"cell": {"a": 4.416}, "sites": [["Hf", "3c", 0, 0.5, 0.5], ["Sn", "1a", 0, 0, 0]], "relaxed_in": "r²SCAN", "starting_structure": "a calculated one from the Materials Project"}, "values": {"unscreened_plasma_energy_of_free_electrons_eV": 3.74, "lowest_plasmon_eV": 17.05, "interband_onset_eV": null, "reflectance_percent": {"450 nm": 50, "550 nm": 47, "633 nm": 63, "650 nm": 64}, "permittivity_at_633_nm": {"ε1": -8.7, "ε2": 16}, "dip_in_reflectance": {"wavelength_nm": 560, "reflectance_percent": 46}, "interband_ε2": {"0.5 eV": 65, "0.75 eV": 49, "1 eV": 43, "1.25 eV": 41, "1.5 eV": 30, "2 eV": 14, "3 eV": 14, "5 eV": 8.5}, "plasmonic_quality_−ε1/ε2_at_633_nm": 0.54, "colour_CIELAB": {"L*": 76, "a*": 8, "b*": 1, "C*": 8}, "sunlight_absorbed_by_an_opaque_piece_percent": 40, "daylight_through_a_10_nm_film_percent": 31, "absorption_of_a_small_sphere_in_water_um2_per_um3": {"400 to 700 nm": 16, "700 to 1350 nm": 4.4}, "mean_interband_ε2_from_800_to_2500_nm": 44}, "ground_state": {"method": "r²SCAN", "program": "dft", "energy_above_hull_meV_per_atom": 23, "magnetic_order": "none"}, "notes_on_the_results": {"notes": ["The mean ε₁ first rises through zero at 2.18 eV, but with an ε₂ of 13 that is too damped to count as a plasmon. The lowest zero that is sharp, or has little loss, is the plasmon at 17.05 eV.", "Up to 8 eV, the mean ε₂ of the transitions between bands has local peaks of 16 at 2.7 eV, 11 at 4.3 eV and 11 at 6.4 eV. It is already over 1 at 0.3 eV, the lowest energy that is looked at, so no onset is given. A clear window, in which it stays under 1 just above the plasmon, is looked for only where the plasmon lies under 5 eV.", "Between 0.5 and 5 eV, a small sphere of it in water absorbs with its most prominent peak at 3.75 eV, where its cross-section for each volume is 43 μm² per μm³ and ε is −1.1 + 8.6i. By 5 eV that cross-section has risen further, to 53. The sphere's plasmon needs ε₁ near −3.5 and a small ε₂.", "The remaining notes are on the crystal's structure and ground state.", "Another structure of this formula, one from the Materials Project in space group I4/mmm, lies 8 meV per atom below the crystal."]}, "run_times": {"this_property": ["r²SCAN single point with independent-particle optics (4 atoms, 686 k-points, 89 bands, k·p interpolation between the k-points): 25 s on 4 vCPUs (AMD EPYC)."]}}